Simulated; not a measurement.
{"material": "amorphous Nb₅₈Zr₁₈Te₂₄ oxide", "nominal_atomic_percent": {"Nb": 17.63, "O": 69.6, "Te": 7.29, "Zr": 5.47}, "how_its_cells_were_made": "The learned potential PET-MAD-S 1.6 cooled 6 melts of about 102 atoms (starting temperature 3300 to 3600 K) at 73 to 80 K/ps, with its pressure corrected to DFT's, to 45% of their starting temperature, and then to 300 K in a few ps. VASP, in r²SCAN+rVV10 without spin, then relaxed each glass's atoms and volume at 0 K. Springs kept the hot anions from pairing. So fast a quench leaves more disorder than a real glass has, and the composition may really crystallise or unmix.", "cell": "Number 4 of 6. One cell's values scatter about the glass's.", "atoms_in_the_cell": {"Nb": 18, "O": 71, "Te": 8, "Zr": 5}, "structure": {"method": "A learned potential's quench, last relaxed in r²SCAN+rVV10 by our DFT code.", "cubic_cell_side_angstrom": 11.411, "positions_angstrom": {"Nb": [[8.99, 11.33, 9.35], [2.91, 10.55, 0.65], [0.61, 10.12, 9.28], [7.28, 10.08, 6.96], [0.68, 8.96, 3.51], [5.98, 8.86, 1.42], [0.21, 6.17, 0.93], [9.32, 4.01, 6.98], [3.24, 2.38, 2.48], [3.64, 5.6, 11.24], [6.61, 3.58, 0.23], [6.11, 7.34, 4.84], [2.02, 2.61, 10.78], [6.51, 1.7, 6.93], [4.79, 8.77, 9.42], [10.66, 10.68, 5.92], [6.59, 2.95, 3.6], [10.95, 6.44, 5.13]], "O": [[1.8, 1.57, 3.26], [0.39, 6.33, 6.86], [10.48, 10.64, 10.29], [3.99, 10.54, 10.3], [3.1, 9.04, 8.49], [6.93, 10.35, 1.8], [8.3, 9.68, 8.49], [6.19, 2.86, 5.47], [5.64, 7.39, 8.39], [3.15, 6.02, 5.98], [1.57, 9.81, 10.84], [2.07, 6.06, 1.07], [8.04, 4.13, 3.72], [0.47, 3.13, 9.73], [10.69, 2.27, 3.28], [1.08, 7.1, 4.3], [9.76, 0.45, 1.38], [5.56, 10.11, 8.19], [9.41, 1.88, 9.52], [11.38, 6.12, 10.58], [7.27, 7.48, 1.34], [9.98, 4.63, 8.78], [10.86, 4.86, 4.18], [2.22, 6.44, 8.57], [3.14, 3.39, 0.8], [7.11, 8.45, 6.14], [2.4, 4.56, 10.17], [5.28, 4.67, 10.79], [3.99, 9.25, 1.35], [4.81, 4.73, 8.09], [4.61, 8.52, 5.62], [3.37, 10.96, 6.38], [8.46, 2.97, 1.19], [4.51, 6.02, 1.56], [11.3, 4.36, 1.35], [6.27, 0.05, 5.94], [7.87, 0.65, 7.8], [10.11, 7.88, 4.18], [9.28, 5.65, 6.22], [9.6, 6.12, 1.93], [0.21, 7.98, 1.93], [7.87, 11.25, 10.75], [0.25, 9.15, 5.7], [8.83, 10.46, 5.75], [7.36, 1.38, 3.14], [5.94, 8.88, 10.91], [10.98, 10.53, 3.69], [0.49, 8.49, 8.37], [4.69, 2.09, 3.53], [7.93, 4.16, 10.33], [9.63, 2.72, 5.55], [7.64, 3.34, 7.54], [5.97, 3.85, 1.99], [3.13, 1.65, 9.77], [2.46, 9.36, 4.17], [1.06, 1.4, 0.5], [7.74, 7.01, 3.9], [2.33, 3.79, 7.47], [1.66, 11.41, 8.5], [3.92, 7.21, 10.46], [0.23, 0.9, 5.66], [2.96, 4.25, 3.34], [5.56, 8.34, 3.28], [1.45, 10.38, 2.0], [4.96, 1.62, 7.86], [10.58, 10.87, 7.78], [6.33, 1.82, 0.07], [11.29, 3.61, 7.02], [6.35, 5.88, 6.25], [3.58, 0.74, 1.33], [5.13, 5.77, 4.13]], "Te": [[9.78, 3.52, 10.37], [0.13, 2.72, 5.17], [1.94, 7.74, 7.28], [4.05, 10.16, 4.85], [8.84, 7.76, 2.53], [3.5, 6.04, 3.16], [6.43, 5.71, 8.1], [3.77, 4.36, 6.45]], "Zr": [[0.14, 0.61, 2.22], [9.7, 3.92, 2.59], [3.68, 0.03, 8.43], [7.86, 0.74, 1.21], [0.91, 4.86, 8.55]]}}, "density": {"method": "The volume that VASP's r²SCAN+rVV10 gave after the learned potential's quench.", "known_error": "It was 4% from the measured density (root mean square) in 45 oxide glasses and dense films.", "g_per_cm3": 4.79}, "thermal_conductivity": {"method": "Calculated by the harmonic theory of Allen and Feldman, in r²SCAN+rVV10 without spin, by our plane-wave PAW DFT code. That relaxed the cell's atoms again at its volume, to 0.003 eV/Å, and found its force constants by perturbation theory, at 500 eV and Γ. They were interpolated to 4×4×4 wavevectors, with the long-ranged forces of the Born charges. A mode's diffusivity sums its couplings to the others by the heat flux, and we gave that sum's delta function a Gaussian's standard deviation of 1 meV, which is four spacings of the lower half of the modes. The modes have Bose–Einstein statistics, and the structure is frozen at every temperature. Anharmonicity, the long free paths of sound waves, any electrons' heat and a film's interfaces are left out.", "known_error": "It usually reads low, and it failed its check on films. For about 55 bulk oxide glasses at room temperature, it gave a median 0.8 of the measured value, and 0.65 to 1.1 for eight in ten. About a quarter of those were measured as diffusivities, which we multiplied by our own heat capacities. For 19 oxide and nitride films the median was 0.8 too, but that range was 0.5 to 1.6, and it predicted the changes between one laboratory's films no better than assuming none. In–Zn and In–Ga–Zn oxides read 0.45 to 0.75, and no oxide of Hf or Zr could be checked. Other temperatures are nearly unchecked, and the cold values can be much lower still, as Si₃N₄'s was at 100 K.", "at_300_k_w_per_m_k": 0.702, "along_x_y_and_z_at_300_k_w_per_m_k": [0.735, 0.636, 0.734], "by_temperature_w_per_m_k": {"100 K": 0.382, "150 K": 0.508, "200 K": 0.594, "250 K": 0.656, "300 K": 0.702, "400 K": 0.76, "500 K": 0.793, "600 K": 0.814}}, "dielectric_response": {"method": "Perturbation theory in r²SCAN+rVV10 by our DFT code, on a shifted 2×2×2 mesh, with the ions' part from the harmonic modes at Γ. One soft mode can dominate that part in a cell.", "known_error": "These weren't themselves checked against measurements. In 356 oxide cells both constants were a median 2% above those of a method in VASP, whose static constant erred by about 25% against measured oxides. That one was 1.6 to 1.8 times too high for five of nine films with much La or Zr, and only 0.4 to 0.6 of the four highest measured constants, those of Nb₂O₅, SrTa₂O₆, LaLuO₃ and a bismuth borate.", "electronic_dielectric_constant": 4.53, "static_dielectric_constant": 28.0, "mean_born_charges_e": {"Nb": 6.12, "O": -2.45, "Te": 4.44, "Zr": 5.69}}, "run_times": ["r²SCAN+rVV10 relaxation, perturbation theory with a field and Allen–Feldman sums in our DFT code (102 atoms): 703 s on 16 vCPUs (AMD EPYC)."]}